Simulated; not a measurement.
{"formula": "TiWNi6", "space_group": "P-6m2", "property": "relaxed structure and formation energy", "method": {"name": "r²SCAN", "program": "dft", "known_error": "On alloys and other crystals with few anions or none in our tests, it missed measured formation enthalpies by 0.05 eV per atom and volumes by 1.5% on average. Its competing phases and elements may have used any of our builds. Put on one zero, their energies agreed within 0.13 meV per atom in nine of ten, but about one magnetic run in fifty ended in another state."}, "notes": ["A learned potential took the relaxation's first steps, and DFT finished it. No distortion of lower symmetry was looked for, except any that an order of spins or orbitals brings, so the crystal may be unstable against one.", "The values with spin–orbit coupling rest on a further run, with no atom moved. All the others leave it out.", "The hull is built from a list of measured and predicted phases of these elements, in the same method. Most of those were relaxed by a learned potential and then loosely by DFT, which in a few left the potential's cell as it was.", "In our tests the cohesive energies of 22 transition metals missed by 0.4 eV per atom on average, and a compound carries its elements' errors in proportion.", "The states at the Fermi level are averaged over about 0.1 eV.", "A label such as Ni1 counts that element's sites, in the structure's order.", "The formation energy is relative to ω-Ti (lower in r²SCAN than its usual form), bcc W and ferromagnetic fcc Ni.", "Our list of phases has no other structure of this formula, so none was compared."], "structure": {"cell": {"a": 5.02, "c": 4.214}, "sites": [["Ti", "1a", 0, 0, 0], ["W", "1d", "1/3", "2/3", 0.5], ["Ni", "3j", 0.501, 0.499, 0], ["Ni", "3k", 0.8299, 0.1701, 0.5]], "relaxed_in": "r²SCAN", "before_relaxation": {"source": "a calculated one, made by putting other elements into a structure from the Materials Project or the Crystallography Open Database and relaxing it with the learned potential PET-OMat", "space_group": "P-6m2", "cell": {"a": 5.066, "c": 4.233}, "sites": [["Ti", "1a", 0, 0, 0], ["W", "1d", "1/3", "2/3", 0.5], ["Ni", "3j", 0.5011, 0.4989, 0], ["Ni", "3k", 0.8293, 0.1707, 0.5]]}}, "values": {"formation_energy_eV_per_atom": -0.244, "energy_above_hull_meV_per_atom": 23, "cohesive_energy_eV_per_atom": 5.32, "band_gap_eV": 0.0, "states_at_fermi_level_per_eV_per_atom": 0.4, "unenhanced_sommerfeld_coefficient_mJ_per_K2_per_mol_of_atoms": 0.94, "density_g_per_cm3": 10.54, "volume_Å3_per_atom": 11.5, "magnetic_order": "none", "formation_energy_with_spin_orbit_eV_per_atom": -0.242, "band_gap_with_spin_orbit_eV": 0.0, "states_at_fermi_level_with_spin_orbit_per_eV_per_atom": 0.41, "dimensions_of_bonding": 3, "is_polar": false, "nearest_neighbours_Å": {"Ni–Ni": 2.46, "Ti–Ni": 2.51, "W–Ni": 2.51}, "neighbours": {"Ti": "12 Ni (6 at 2.51 and 6 at 2.57 Å) [anticuboctahedron]", "W": "12 Ni (6 at 2.51 and 6 at 2.56 Å) [anticuboctahedron]", "Ni1": "8 Ni (2 at 2.50, 2 at 2.52 and 4 at 2.55 Å), 2 Ti at 2.51 Å and 2 W at 2.56 Å [anticuboctahedron]", "Ni2": "8 Ni (2 at 2.46, 4 at 2.55 and 2 at 2.56 Å), 2 W at 2.51 Å and 2 Ti at 2.57 Å [anticuboctahedron]"}, "shortest_distances_of_other_pairs_Å": {"Ti–W": 3.58}, "lowest_mixture_of_other_formulas": [{"formula": "TiNi3", "space_group": "P6_3/mmc", "share_of_atoms": 0.5, "formation_energy_eV_per_atom": -0.465, "structure_is_from": "the Materials Project"}, {"formula": "WNi3", "space_group": "Pmmn", "share_of_atoms": 0.5, "formation_energy_eV_per_atom": -0.068, "structure_is_by_analogy": true}], "energy_above_that_mixture_meV_per_atom": 23}, "notes_on_the_results": {"notes": ["No lower state came from starting with parallel or opposed spins."]}, "run_times": {"relaxation_and_ground_state": ["The learned potential PET-OMat, first guess at the structure, which DFT may not use (8 atoms): 9 s on 4 vCPUs (AMD EPYC).", "r²SCAN single point, 10 runs: from 6 s (8 atoms, 432 k-points, light settings) to 20 s (8 atoms, 1,200 k-points) on 4 vCPUs (AMD EPYC), summing to 2.0 min.", "r²SCAN single point, 2 runs (16 atoms, spin-polarised, light settings): 17 s (240 k-points) and 23 s (216 k-points) on 16 vCPUs (AMD EPYC).", "r²SCAN relaxation (8 atoms, 576 k-points, 5 steps): 18 s on 4 vCPUs (AMD EPYC).", "r²SCAN single point with band energies (8 atoms, 640 k-points, bands at 209 k-points): 34 s on 4 vCPUs (AMD EPYC).", "r²SCAN single point with density of states (8 atoms, 252 k-points, 2,016-point k-mesh for the density of states): 17 s on 4 vCPUs (AMD EPYC).", "r²SCAN+SOC single point with density of states (8 atoms, 252 k-points, 2,016-point k-mesh for the density of states): 20 s on 16 vCPUs (AMD EPYC).", "Together these used 29 vCPU-minutes."]}}